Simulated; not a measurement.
{"formula": "YPO4", "space_group": "I4_1/amd", "property": "point defect", "of": {"defect": "interstitial Y"}, "method": {"name": "HSE06 supercell at one k-point, with the atoms held where r²SCAN left them after a search in PBEsol, and corrected for its size", "program": "VASP 6.6.1, with our DFT code for the band gap and the permittivities, and pydefect 0.10.1 for the correction", "known_error": "This sort of defect wasn't checked systematically, but donors' levels deeper than 0.1 eV were 0.3 eV from measured ones on average, and anion vacancies' 0.5 eV."}, "notes": ["Charges from +3 to −3 were calculated, in a supercell of 72 atoms whose images lie 9.8 Å apart. There, at one mean-value k-point, away from Γ, VASP relaxed 28 defect structures with PBEsol, and then, with r²SCAN, the best at each charge that the defect held. A relaxation stops, often at its first step in the second functional, once it is predicted to gain under 4 meV more in the first or 8 meV in the second, and that gain is counted. One that runs out of steps may have up to 50 meV left. The size correction (after Kumagai and Oba) uses a static permittivity of 8.2 to 9.3 by axis.", "Only its likeliest places were calculated, so a lower one may have been missed. Only the nearest neighbours are listed, so longer bonds may be left out.", "The remaining notes are on the crystal's structure and ground state.", "The gap in r²SCAN is typically 20 to 30% too narrow, by our tests."], "caution": "Some of these results are doubtful; see the notes after them.", "values": {"host_band_gap_eV": 7.82, "stable_charges": [3, 1, -1, -3], "transition_levels": [{"charges": "+3/+1", "above_valence_band_eV": 4.06, "below_conduction_band_eV": 3.76}, {"charges": "+1/-1", "above_valence_band_eV": 5.24, "below_conduction_band_eV": 2.58}, {"charges": "-1/-3", "above_valence_band_eV": 6.12, "below_conduction_band_eV": 1.71}]}, "structure": {"origin_choice": 2, "cell": {"a": 6.904, "c": 6.026}, "sites": [["Y", "4a", 0, 0.75, 0.125], ["P", "4b", 0, 0.25, 0.375], ["O", "16h", 0, 0.0754, 0.2157]], "relaxed_in": "r²SCAN", "starting_structure": "a measured one from the Crystallography Open Database"}, "ground_state": {"method": "r²SCAN", "program": "our DFT code", "energy_above_hull_meV_per_atom": 0, "magnetic_order": "none"}, "notes_on_the_results": {"notes": ["VASP then ran HSE06 on eight of the defect's structures and on the perfect cell, with the atoms held. Those are the states that were stable in r²SCAN or might become so, and the hybrid hasn't tested any other charge. The valence-band top is the perfect cell's highest level, moved by r²SCAN's step from its k-point to the true top, and the gap of 7.8 eV is HSE06's by our DFT code.", "As the Fermi level rises through the gap, the defect's charge goes from +3 to +1, then −1, then −3. (+3/+1) lies 4.06 eV above the valence-band top and 3.76 eV below the conduction-band bottom. It takes more than one electron at once (negative U), and there the charge +2 lies 0.16 eV higher. (+1/−1) lies 5.24 eV above the valence-band top and 2.58 eV below the conduction-band bottom. It takes more than one electron at once (negative U), and there the charge 0 lies 0.43 eV higher. (−1/−3) lies 6.12 eV above the valence-band top and 1.71 eV below the conduction-band bottom. It takes more than one electron at once (negative U), and there the charge −2 lies 0.63 eV higher.", "Counting from the valence-band top, the study from r²SCAN's energies, in the same gap, has (+3/+1) at 4.01 eV; (+1/−1) at 5.19 eV; (−1/−3) at 6.05 eV.", "At a charge of +3, it has 7 O at 2.14 to 2.56 Å. At a charge of +1, it has 4 O at 1.96 to 2.30 Å, and one P atom has moved 1.4 Å away from it. At a charge of −1, it has 5 O at 2.09 to 2.54 Å and 1 P at 2.55 Å, and one P atom has moved 1.4 Å away from it. At a charge of −3, it has 5 O at 2.07 to 2.35 Å, and one P atom has moved 1.9 Å away from it.", "At charges of −1 and −3, besides the usual starting structures, one of the structures began with this Y in the void that it takes at a charge of +1, and two in other voids that were used for the positive charges. In r²SCAN the best structure at −3 came from such a starting structure. Each new best structure was then relaxed at the charges beside its own too, and that led to the best at −1 and −2. At −1, −2 and −3, r²SCAN relaxed more than one structure, and the first was kept unless another lay over 0.05 eV lower, both with and without the size correction. At −1 the hybrid was also run on a structure that r²SCAN puts close to its best, and took the lower by its own energies, which needn't be r²SCAN's choice.", "HSE06 often makes so wide a gap too narrow, by a few tenths of an eV or, in the widest, by over 2 eV, so levels may lie further from one edge or both than is given, and one just inside the true gap may be missed.", "The remaining notes are on the crystal's structure and ground state.", "Learned potentials relaxed some other structures of this formula and put them higher, and DFT didn't calculate them, so one may still be lower."]}, "run_times": {"this_property": ["Our DFT code, r²SCAN single point (12 atoms, 4×4×4 k-mesh): 6 s on 4 vCPUs (AMD EPYC).", "Our DFT code, HSE06 single point with band energies (12 atoms, 32 k-points, bands at 3 k-points): 19 s on 16 vCPUs (AMD EPYC).", "Our DFT code, r²SCAN single point with band energies (12 atoms, 5×5×5 k-mesh, bands at 4 k-points): 7 s on 4 vCPUs (AMD EPYC).", "Our DFT code, r²SCAN DFPT Γ-point phonons, permittivity and Born charges with their ground state (12 atoms, 4×4×4 k-mesh, further k-points of its own for the field's response): 24 s on 16 vCPUs (Intel Xeon).", "pydefect, finite-size charge corrections, 42 runs: 2 to 4 s each on 4 vCPUs, summing to 1.9 min.", "Its runs, timed or not, include those on the perfect crystal, and the semilocal search for the defect's structures."]}}